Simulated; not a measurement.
{"reaction": "Ge(NEt2)4 → Ge(NEt2)3 + NEt2", "what": "Loss of NEt2 from tetrakis(diethylamino)germane as a radical, in the gas", "ligands": {"NEt2": "diethylamido"}, "about": "Each species is calculated as one uncharged molecule in vacuum, in its lowest form found, whatever its form in a real solid, liquid or vapour. Molecules are chosen to fill series, and some have never been made.", "series": ["Loss of NEt2 from M(NEt2)4 as a radical, in the gas", "Loss of X from GeX4 as a radical, in the gas", "Loss of NEt2 from Ge(NEt2)Z3 as a radical, in the gas"], "method": {"program": "The DFT code, in Gaussian basis sets, with all electrons and scalar relativity (X2C).", "structures": "Shapes, conformers and spins were searched with the learned potential OrbMol-v2. The lowest few of each spin were then relaxed in PBE0-D3(BJ), which also gave the harmonic vibrations. That used x2c-TZVPPall on C and H, and the energies' basis on other atoms.", "energies": "Single points on those structures, each with a search for lower electronic states, in x2c-TZVPPall (quadruple zeta from K on) with added diffuse functions, and with no counterpoise correction. Open shells are unrestricted, and so is a singlet where that lowers it. Each species has the spin that is lowest in ωB97M-V, which is the main method. ωB97M(2) is a double hybrid.", "thermal_terms": "An ideal gas at 1 bar, of rigid rotors with PBE0-D3(BJ)'s unscaled harmonic vibrations. The entropy of modes under about 100 cm⁻¹ is damped by Grimme's formula. Only one conformer counts, so entropies and free energies of floppy molecules are rough. All the methods share these terms, and the spin–orbit shift.", "charges_and_bond_orders": "Intrinsic charges and spin populations come from the DFT code's own form of intrinsic atomic orbitals, and bond orders are Wiberg–Mayer indices in similar orbitals.", "spin_orbit_coupling": "Only degenerate radicals' first-order lowering is counted, from their PBE0 orbitals, or for a free atom from the DFT code's built-in PBE atom."}, "check_against_measurements": "This reaction counts as unchecked, as the check had too few cases like it. On 36 measured main-group bond enthalpies (nearly all to H, halogens or alkyls, and none of them to Ga or In), ωB97M-V is off by a mean of 10 kJ/mol (3.1%), and passes the marks that were set beforehand.", "check_of_the_search": "Of 139 random reactions that were searched again, with 2.5 times the effort and other random starts, 0 of 263 species and 2 of 32 saddles came out over 4 kJ/mol lower. The largest fall in a barrier was 41 kJ/mol (13%). The reaction enthalpies moved by a mean of 0.1 kJ/mol (0.04%). That leaves out 1 whose repeat hadn't ended.", "products_less_reactants": {"enthalpy_at_298_K_kJ_per_mol": {"ωB97M-V": 309.5, "PBE0-D3(BJ)": 284.5, "r²SCAN-D4": 259.6, "ωB97M(2)": 313.9}, "agreement": "The 4 values agree on its sign. They span 54 kJ/mol, or 18% of ωB97M-V's.", "its_parts_kJ_per_mol": {"ωB97M-V electronic energy": 325.0, "spin–orbit shift": 0.0, "PBE0-D3(BJ) zero-point energy": -19.1, "heating to 298 K": 3.6}, "PBE0-D3(BJ)_entropy_at_298_K_J_per_mol_K": 234, "ωB97M-V_Gibbs_energy_at_1_bar_kJ_per_mol": {"298 K": 240, "500 K": 193, "700 K": 147}, "D3(BJ)_dispersion's_part_of_PBE0's_value_kJ_per_mol": 43.9}, "the_broken_bond_in_PBE0-D3(BJ)": {"ligand": "NEt2", "distances_Å": {"Ge–N": 1.83}, "bond_order": 0.82, "relaxed_force_constant_N_per_m": 334, "ligand's_intrinsic_charge_e": -0.33, "ligand's_Bader_charge_e": -0.56, "electronic_energy_to_part_the_unrelaxed_fragments_kJ_per_mol": 330, "their_relaxation_afterwards_kJ_per_mol": {"the rest": -13, "the ligand": -18}}, "ceilings_on_the_rate": {"method": "A rough ceiling, as no path was searched: the equilibrium constant, times the rate at which the two products would rejoin if every collision of hard spheres 5 Å across did so, and at most kT/h. A barrier to rejoining, a change of spin or the need to line up makes the real rate lower, perhaps by powers of ten. It's the forward rate alone, in the high-pressure limit, so a small molecule at a reactor's pressure can be far slower, and a surface far faster. The rates aren't checked against measurements, and an error of 10 kJ/mol changes one 8-fold at 300 °C. The methods share their entropies, whose error can be tenfold too, and isn't in the spread.", "200 °C": {"log10_of_the_rate_per_s": {"ωB97M-V": -12.3, "PBE0-D3(BJ)": -9.5, "r²SCAN-D4": -6.8, "ωB97M(2)": -12.8}, "spread_across_methods_in_powers_of_ten": 6.0, "in_ωB97M-V": {"set_by": "the products' parting", "ΔH_kJ_per_mol": 308, "log10_of_the_prefactor_of_exp(−ΔH/RT)_per_s": 21.8}}, "300 °C": {"log10_of_the_rate_per_s": {"ωB97M-V": -6.4, "PBE0-D3(BJ)": -4.1, "r²SCAN-D4": -1.8, "ωB97M(2)": -6.8}, "spread_across_methods_in_powers_of_ten": 4.9, "in_ωB97M-V": {"set_by": "the products' parting", "ΔH_kJ_per_mol": 308, "log10_of_the_prefactor_of_exp(−ΔH/RT)_per_s": 21.6}}, "400 °C": {"log10_of_the_rate_per_s": {"ωB97M-V": -2.3, "PBE0-D3(BJ)": -0.3, "r²SCAN-D4": 1.6, "ωB97M(2)": -2.6}, "spread_across_methods_in_powers_of_ten": 4.2, "in_ωB97M-V": {"set_by": "the products' parting", "ΔH_kJ_per_mol": 307, "log10_of_the_prefactor_of_exp(−ΔH/RT)_per_s": 21.5}}}, "species": [{"species": "Ge(NEt2)4", "name": "tetrakis(diethylamino)germane", "formula": "C16H40GeN4", "spin": "singlet", "starts_relaxed": {"by the learned potential": 56, "by DFT, until clearly higher": 2}, "in_PBE0-D3(BJ)": {"bonds_to_the_centre": [{"ligand": "NEt2", "count": 4, "distances_Å": {"Ge–N": 1.83}, "bond_order": 0.82, "relaxed_force_constant_N_per_m": 334, "ligand's_intrinsic_charge_e": -0.33}], "angles_degrees": {"N–Ge–N": [105, 111, 112, 114]}, "centre's_charge_e": {"intrinsic": 1.3, "Bader": 2.22}, "dipole_moment_D": 0.34, "highest_filled_level_eV": -5.85, "orbital_gap_eV": 5.64, "zero_point_energy_kJ_per_mol": 1464.8, "entropy_at_298_K_J_per_mol_K": 774, "strongest_harmonic_infrared_bands_[cm⁻¹,km/mol]": [[1051, 254], [1246, 144], [2948, 162], [3046, 242], [3121, 301]], "atoms_Å": "Ge 0.000 0.000 0.000; C 2.419 2.347 -1.732; C 0.959 1.934 -1.831; N 0.712 0.522 -1.603; C 0.476 -0.271 -2.791; C 1.712 -0.493 -3.647; H 2.802 2.162 -0.728; H 2.533 3.413 -1.948; H 3.039 1.787 -2.433; H 0.572 2.201 -2.823; H 0.378 2.537 -1.125; H -0.305 0.195 -3.415; H 0.081 -1.239 -2.477; H 2.099 0.446 -4.045; H 2.506 -0.965 -3.063; H 1.477 -1.140 -4.496; C 3.294 0.525 1.554; C 1.921 0.140 2.085; N 0.796 0.787 1.444; C 0.645 2.210 1.670; C 0.398 2.578 3.124; H 3.480 1.597 1.653; H 3.390 0.263 0.499; H 4.078 0.003 2.108; H 1.884 0.337 3.163; H 1.788 -0.938 1.982; H 1.513 2.779 1.303; H -0.209 2.548 1.078; H 1.252 2.339 3.760; H -0.473 2.049 3.516; H 0.216 3.651 3.213; C 1.370 -3.615 -1.214; C 1.451 -2.437 -0.255; N 0.172 -1.817 0.022; C -0.782 -2.595 0.784; C -0.453 -2.759 2.262; H 0.771 -4.431 -0.806; H 2.369 -4.010 -1.410; H 0.928 -3.315 -2.165; H 2.104 -1.674 -0.688; H 1.949 -2.770 0.668; H -0.890 -3.583 0.324; H -1.759 -2.115 0.687; H 0.513 -3.247 2.408; H -1.210 -3.370 2.760; H -0.419 -1.787 2.759; C -3.240 1.831 1.595; C -2.429 0.562 1.389; N -1.754 0.488 0.113; C -2.595 0.305 -1.054; C -2.811 1.567 -1.875; H -2.610 2.715 1.490; H -3.686 1.841 2.593; H -4.053 1.908 0.870; H -1.671 0.490 2.172; H -3.096 -0.306 1.523; H -2.169 -0.467 -1.706; H -3.565 -0.093 -0.728; H -3.458 1.367 -2.733; H -3.267 2.355 -1.276; H -1.858 1.943 -2.249"}}, {"species": "Ge(NEt2)3", "name": "tris(diethylamido)germanium", "formula": "C12H30GeN3", "spin": "doublet", "⟨S²⟩_in_ωB97M-V": 0.756, "starts_relaxed": {"by the learned potential": 52, "by DFT, until clearly higher": 2}, "in_PBE0-D3(BJ)": {"bonds_to_the_centre": [{"ligand": "NEt2", "count": 3, "distances_Å": {"Ge–N": 1.852}, "bond_order": 0.92, "relaxed_force_constant_N_per_m": 265, "ligand's_intrinsic_charge_e": -0.26}], "angles_degrees": {"N–Ge–N": [105, 106]}, "centre's_charge_e": {"intrinsic": 0.79, "Bader": 1.5}, "centre's_intrinsic_spin_population": 0.51, "dipole_moment_D": 0.09, "highest_filled_level_eV": -4.78, "orbital_gap_eV": 2.68, "zero_point_energy_kJ_per_mol": 1093.1, "entropy_at_298_K_J_per_mol_K": 672, "strongest_harmonic_infrared_bands_[cm⁻¹,km/mol]": [[1230, 143], [2997, 134], [3045, 200], [3119, 226], [3127, 154]], "atoms_Å": "Ge 0.000 0.000 0.000; C -0.651 2.521 -3.016; C 0.040 1.218 -2.640; N -0.700 0.468 -1.650; C -1.832 -0.292 -2.130; C -1.478 -1.530 -2.942; H -0.070 3.062 -3.766; H -0.759 3.160 -2.137; H -1.647 2.348 -3.430; H 0.214 0.620 -3.544; H 1.022 1.449 -2.225; H -2.482 0.363 -2.725; H -2.432 -0.596 -1.264; H -0.898 -1.275 -3.830; H -2.382 -2.047 -3.274; H -0.887 -2.221 -2.338; C 2.296 3.218 0.286; C 1.929 1.928 1.006; N 1.640 0.848 0.091; C 2.779 0.158 -0.472; C 3.498 -0.775 0.492; H 2.522 4.011 1.003; H 3.172 3.090 -0.354; H 1.467 3.549 -0.343; H 1.041 2.104 1.616; H 2.736 1.654 1.700; H 2.440 -0.420 -1.338; H 3.490 0.896 -0.866; H 3.864 -0.240 1.370; H 4.357 -1.248 0.010; H 2.820 -1.560 0.834; C 0.008 -0.466 3.077; C -1.220 0.276 2.593; N -1.088 0.828 1.262; C -2.231 1.621 0.857; C -2.182 3.039 1.409; H -0.146 -0.817 4.099; H 0.891 0.175 3.067; H 0.218 -1.339 2.454; H -2.095 -0.392 2.653; H -1.427 1.097 3.292; H -2.252 1.670 -0.232; H -3.165 1.135 1.175; H -2.146 3.052 2.500; H -1.296 3.559 1.037; H -3.065 3.602 1.099"}}, {"species": "NEt2", "name": "diethylaminyl radical", "formula": "C4H10N", "smiles": "CC[N]CC", "spin": "doublet", "⟨S²⟩_in_ωB97M-V": 0.754}], "run_times": ["search over shapes, conformers and spins, with the learned potential OrbMol-v2, 3 runs (15 to 61 atoms): 29 to 1,356 s each on 4 vCPUs (AMD EPYC).", "PBE0-D3(BJ) relaxations and vibrations, in the DFT code (61 atoms): 993 s on 32 vCPUs (AMD EPYC).", "single points in four functionals, with PBE0's charges and bond orders, in the DFT code (61 atoms): 425 s on 32 vCPUs (AMD EPYC).", "PBE0-D3(BJ) relaxations and vibrations, in the DFT code (46 atoms): 964 s on 16 vCPUs (AMD EPYC).", "single points in four functionals, with PBE0's charges and bond orders, in the DFT code (46 atoms): 311 s on 16 vCPUs (AMD EPYC).", "PBE0-D3(BJ) relaxations and vibrations, in the DFT code (15 atoms): 48 s on 4 vCPUs (AMD EPYC).", "single points in four functionals, with PBE0's charges and bond orders, in the DFT code (15 atoms): 64 s on 4 vCPUs (AMD EPYC).", "PBE0-D3(BJ) single points of the two unrelaxed fragments, in the DFT code (46 atoms): 25 s on 16 vCPUs (AMD EPYC)."]}